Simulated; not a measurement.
{"material": "amorphous Be₀.₅Hf₀.₅O₀.₉₁N₀.₃₉ on Si", "family": "amorphous insulators on silicon, germanium and other cubic channels", "design": {"channel": "Si", "host": "Hf", "guest": "Be", "share": 0.5, "nitrogen": 0.3}, "what": "one periodic stack of amorphous Be₀.₅Hf₀.₅O₀.₉₁N₀.₃₉ and Si(001), with two interfaces", "formula": "Be30Hf30N28O64Si88", "method": "A stack is periodic, with two abrupt interfaces on Si(001), and has no native oxide, interlayer, hydrogen or fixed charge. The insulator has just enough extra anions to take the electrons of the faces' cut bonds. The insulator was melted and quenched between the faces by the learned potential PET-MAD, with every mass set to 25 u, under restraints that keep the channel whole, its back bonds free of anions, the anions apart and the film unpolarised. Then r²SCAN relaxed it for up to about eight steps at one k-point, with the channel's inner planes held, and lined up the two sides by the potentials at their atoms. The insulator's edges are medians over 6 cells of the glass alone, which PET-MAD quenched and r²SCAN relaxed. They are from PBE0 with 1/ε∞ of exact exchange, in one snapshot of PET-MAD's zero-point and 300 K vibrations. The channel's edges are HSE06's at r²SCAN's lattice, with the valence edge raised as spin–orbit coupling raises r²SCAN's. The code is our DFT code, but for the channel's lattice and spin–orbit shift and the glass's ε∞, which are VASP's.", "check_against_measurements": {"summary": "This method failed its check, against internal photoemission from one group on 12 channels and photoemission from seven groups on silicon. Between channels, a change in the insulator's conduction edge over the channel's valence edge was 0.68 eV off (root mean square), where 0.5 was allowed and predicting no change gives 0.70. A change of insulator was 0.69 eV off for electrons, against 0.64, and 0.87 for holes, against 0.92. Without silica, both were about twice as far off as predicting no change. Against internal photoemission, the conduction edges of insulators other than silica lay 0.5 eV too low on silicon, on average, and 0.5 eV too high on germanium. Barriers for holes were 0.7 eV too high on average, and Al₂O₃'s and HfO₂'s on silicon 0.9 to 2.3 eV too high. Nine of the alloy channels weren't compared, SiGe among them. The channel's gap, which the barrier for electrons subtracts, is unchecked, as are the density, the permittivity and the bonds.", "properties": {}}, "caveats": ["The potential feels no long-range field, and it sets where the ions near the interface end up, and so the interface's dipole. Melting eight pairs again in r²SCAN moved their mean barriers by up to 0.7 eV, and the standard errors leave that out.", "A stack has a gap if r²SCAN gives it over 0.3 eV at its one k-point. The others are averaged in, and the mean is unsound if they are the majority.", "By our own rule, a cell is partly crystallised if its cations' strongest Bragg peak is over half a perfect crystal's. Glassy ones have 0.15 to 0.4 of it, and some lie between.", "The hybrid's gaps of these glasses can miss those of real films by about 2 eV either way. Silica's is 9.9 eV against a measured 8.9 (Afanas'ev and Stesmans, 2000)."], "against_photoemission": "This very pair wasn't compared. In the check's Al₂Hf₂O₇ on Si, the insulator's conduction edge over the channel's valence edge is 0.76 eV below one group's measured value, and the barrier for holes is 1.77 eV above one group's measured value. In the check's HfO₂ on Si, the insulator's conduction edge over the channel's valence edge is 0.65 eV below the median of 3 series of measurements (whose values span 0.1 eV), and the barrier for holes is 1.12 eV above the median of 6 series of measurements (whose values span 0.6 eV). In the check's Hf₀.₇Si₀.₃O₂ on Si, the insulator's conduction edge over the channel's valence edge is 0.37 eV below the median of 2 series of measurements (whose values span 0.5 eV), and the barrier for holes is 1.20 eV above the median of 2 series of measurements (whose values span 0.6 eV). In the check's Hf₀.₉Si₀.₁O₂ on Si, the insulator's conduction edge over the channel's valence edge is 0.25 eV below one group's measured value, and the barrier for holes is 0.63 eV above one group's measured value. Nitrogen moves the valence edge, and this design may miss by another amount.", "this_stack": {"electron_barrier_ev": 1.046, "hole_barrier_ev": 2.624, "r2scan_gap_at_one_k_point_ev": 1.152}, "mean_of_all_stacks": {"electron_barrier_ev": 1.34, "hole_barrier_ev": 2.327, "percent_with_a_gap": 80.0}, "partly_crystallised": false, "strongest_bragg_peak_of_the_cations": 0.156, "mean_atom_of_the_channel_faces": {"bonds_to_insulator_anions": 2.0, "bonds_to_insulator_cations": 0.062, "bonds_along_the_face": 0.0, "share_with_under_four_bonds": 0.0}, "largest_force_left_ev_angstrom": 0.067, "quench_ps": 14.7, "structure_from_learned_potential": {"lattice_angstrom": [[10.88, 0.0, 0.0], [0.0, 10.88, 0.0], [0.0, 0.0, 29.973]], "sites_fractional": [["Si", 0.9882, 0.9881, 0.4532], ["Si", 0.257, 0.2749, 0.4517], ["Si", 0.996, 0.4727, 0.453], ["Si", 0.2814, 0.7748, 0.4519], ["Si", 0.4787, 0.9888, 0.4583], ["Si", 0.7787, 0.2689, 0.4579], ["Si", 0.4539, 0.4774, 0.4627], ["Si", 0.7711, 0.7873, 0.4556], ["Si", 0.1269, 0.3768, 0.4023], ["Si", 0.3717, 0.1255, 0.4112], ["Si", 0.1275, 0.8746, 0.4091], ["Si", 0.3826, 0.6265, 0.4097], ["Si", 0.6164, 0.3738, 0.4173], ["Si", 0.877, 0.1286, 0.4091], ["Si", 0.6233, 0.8851, 0.4099], ["Si", 0.877, 0.6275, 0.4143], ["Si", 0.9996, 0.2488, 0.3615], ["Si", 0.2492, 0.0029, 0.3638], ["Si", 0.9993, 0.748, 0.3647], ["Si", 0.2551, 0.5064, 0.3623], ["Si", 0.5012, 0.2499, 0.3662], ["Si", 0.7506, 0.0036, 0.3636], ["Si", 0.5059, 0.7523, 0.364], ["Si", 0.7449, 0.5013, 0.3681], ["Si", 0.125, 0.125, 0.3176], ["Si", 0.375, 0.375, 0.3176], ["Si", 0.125, 0.625, 0.3176], ["Si", 0.375, 0.875, 0.3176], ["Si", 0.625, 0.125, 0.3176], ["Si", 0.875, 0.375, 0.3176], ["Si", 0.625, 0.625, 0.3176], ["Si", 0.875, 0.875, 0.3176], ["Si", 0.0, 0.0, 0.2722], ["Si", 0.25, 0.25, 0.2722], ["Si", 0.0, 0.5, 0.2722], ["Si", 0.25, 0.75, 0.2722], ["Si", 0.5, 0.0, 0.2722], ["Si", 0.75, 0.25, 0.2722], ["Si", 0.5, 0.5, 0.2722], ["Si", 0.75, 0.75, 0.2722], ["Si", 0.125, 0.375, 0.2269], ["Si", 0.375, 0.125, 0.2269], ["Si", 0.125, 0.875, 0.2269], ["Si", 0.375, 0.625, 0.2269], ["Si", 0.625, 0.375, 0.2269], ["Si", 0.875, 0.125, 0.2269], ["Si", 0.625, 0.875, 0.2269], ["Si", 0.875, 0.625, 0.2269], ["Si", 0.0, 0.25, 0.1815], ["Si", 0.25, 0.0, 0.1815], ["Si", 0.0, 0.75, 0.1815], ["Si", 0.25, 0.5, 0.1815], ["Si", 0.5, 0.25, 0.1815], ["Si", 0.75, 0.0, 0.1815], ["Si", 0.5, 0.75, 0.1815], ["Si", 0.75, 0.5, 0.1815], ["Si", 0.125, 0.125, 0.1361], ["Si", 0.375, 0.375, 0.1361], ["Si", 0.125, 0.625, 0.1361], ["Si", 0.375, 0.875, 0.1361], ["Si", 0.625, 0.125, 0.1361], ["Si", 0.875, 0.375, 0.1361], ["Si", 0.625, 0.625, 0.1361], ["Si", 0.875, 0.875, 0.1361], ["Si", 0.9953, 0.0014, 0.091], ["Si", 0.246, 0.2537, 0.0882], ["Si", 0.0016, 0.4964, 0.0884], ["Si", 0.2519, 0.7516, 0.0914], ["Si", 0.4988, 0.9983, 0.091], ["Si", 0.7535, 0.2499, 0.0892], ["Si", 0.4987, 0.4996, 0.0905], ["Si", 0.7548, 0.7488, 0.0901], ["Si", 0.122, 0.3759, 0.0381], ["Si", 0.3669, 0.1163, 0.0458], ["Si", 0.1223, 0.8757, 0.0486], ["Si", 0.372, 0.6242, 0.0453], ["Si", 0.6246, 0.3755, 0.0447], ["Si", 0.8772, 0.1235, 0.0422], ["Si", 0.6326, 0.8796, 0.0464], ["Si", 0.8804, 0.6251, 0.0428], ["Si", 0.0164, 0.222, 0.9927], ["Si", 0.2201, 0.0115, 0.9993], ["Si", 0.0198, 0.7448, 0.9993], ["Si", 0.2272, 0.5339, 0.995], ["Si", 0.5094, 0.2275, 0.0053], ["Si", 0.7239, 0.0265, 0.9967], ["Si", 0.5236, 0.7337, 0.0068], ["Si", 0.7367, 0.5151, 0.9989], ["N", 0.5557, 0.4976, 0.905], ["N", 0.7474, 0.5109, 0.5472], ["N", 0.9359, 0.2616, 0.945], ["N", 0.7059, 0.1483, 0.866], ["O", 0.3259, 0.137, 0.8193], ["N", 0.5183, 0.4264, 0.7092], ["N", 0.4728, 0.2056, 0.6594], ["O", 0.9472, 0.4379, 0.8099], ["O", 0.7676, 0.7603, 0.9042], ["O", 0.1167, 0.4368, 0.6432], ["Be", 0.0551, 0.5787, 0.8737], ["Be", 0.2484, 0.1932, 0.7781], ["O", 0.742, 0.8717, 0.6499], ["Hf", 0.0928, 0.8779, 0.9054], ["Hf", 0.6052, 0.5385, 0.7539], ["Hf", 0.3972, 0.8824, 0.9093], ["N", 0.3818, 0.8738, 0.4782], ["O", 0.0807, 0.6328, 0.5892], ["Be", 0.5676, 0.1008, 0.6429], ["Be", 0.2354, 0.6075, 0.7154], ["Be", 0.4654, 0.6687, 0.8294], ["N", 0.9557, 0.2014, 0.8468], ["O", 0.6664, 0.0764, 0.6825], ["O", 0.3768, 0.0223, 0.5613], ["O", 0.6315, 0.0549, 0.6005], ["O", 0.125, 0.6413, 0.9827], ["O", 0.2467, 0.4656, 0.7219], ["N", 0.1179, 0.0797, 0.7511], ["Be", 0.1376, 0.9154, 0.6112], ["N", 0.6298, 0.6126, 0.621], ["O", 0.9249, 0.7587, 0.6922], ["Be", 0.9876, 0.4677, 0.6623], ["Be", 0.1909, 0.3959, 0.5126], ["Hf", 0.3416, 0.8367, 0.5459], ["Hf", 0.6125, 0.6508, 0.5493], ["Be", 0.5629, 0.4425, 0.8518], ["N", 0.4877, 0.7834, 0.9548], ["O", 0.2922, 0.4934, 0.9486], ["Hf", 0.7857, 0.2632, 0.8148], ["Hf", 0.9839, 0.1754, 0.7081], ["O", 0.5143, 0.9738, 0.798], ["O", 0.0429, 0.024, 0.5033], ["O", 0.9826, 0.2257, 0.5521], ["O", 0.5242, 0.545, 0.8145], ["O", 0.1574, 0.8751, 0.5622], ["O", 0.1679, 0.2434, 0.4955], ["Be", 0.1075, 0.6451, 0.5036], ["Hf", 0.6018, 0.6776, 0.9165], ["N", 0.1586, 0.2089, 0.6699], ["O", 0.1813, 0.0462, 0.8874], ["Be", 0.8148, 0.5065, 0.8121], ["O", 0.373, 0.7321, 0.797], ["O", 0.2875, 0.669, 0.6709], ["Hf", 0.3193, 0.3287, 0.6836], ["Hf", 0.8228, 0.0302, 0.6273], ["Hf", 0.5146, 0.1349, 0.8299], ["N", 0.5451, 0.0638, 0.5024], ["N", 0.391, 0.4301, 0.6265], ["O", 0.2222, 0.3949, 0.566], ["O", 0.2573, 0.7997, 0.8775], ["Hf", 0.2325, 0.5617, 0.6076], ["Be", 0.2527, 0.1467, 0.8618], ["O", 0.8793, 0.8942, 0.788], ["N", 0.6681, 0.3395, 0.6086], ["O", 0.8504, 0.7339, 0.5822], ["Hf", 0.0936, 0.4668, 0.7672], ["O", 0.5214, 0.5225, 0.5116], ["N", 0.7518, 0.9942, 0.9411], ["Hf", 0.6415, 0.3519, 0.5406], ["O", 0.6618, 0.86, 0.7329], ["O", 0.3374, 0.2004, 0.7347], ["N", 0.8374, 0.0111, 0.559], ["O", 0.1779, 0.137, 0.5784], ["O", 0.91, 0.2159, 0.6392], ["Hf", 0.4846, 0.571, 0.6615], ["O", 0.5129, 0.6728, 0.7211], ["Hf", 0.9889, 0.0418, 0.8073], ["Be", 0.7263, 0.4834, 0.6044], ["Be", 0.0983, 0.1508, 0.5278], ["O", 0.1356, 0.8756, 0.7028], ["O", 0.0026, 0.4712, 0.9007], ["Be", 0.9995, 0.882, 0.6777], ["O", 0.2639, 0.9244, 0.9561], ["O", 0.1561, 0.5315, 0.8367], ["O", 0.6148, 0.1295, 0.9902], ["Be", 0.6835, 0.936, 0.6905], ["Hf", 0.8011, 0.6815, 0.6447], ["N", 0.7886, 0.6567, 0.8023], ["N", 0.7531, 0.2297, 0.5124], ["Hf", 0.8131, 0.7605, 0.7468], ["O", 0.8834, 0.1647, 0.7661], ["Hf", 0.6504, 0.962, 0.543], ["N", 0.9723, 0.8327, 0.9563], ["O", 0.4832, 0.3176, 0.8538], ["O", 0.4497, 0.2733, 0.9586], ["O", 0.7507, 0.4212, 0.7699], ["Hf", 0.0785, 0.3421, 0.8578], ["O", 0.4615, 0.2673, 0.5626], ["O", 0.3581, 0.6712, 0.5795], ["O", 0.3636, 0.9023, 0.7136], ["O", 0.7669, 0.3224, 0.6937], ["O", 0.7036, 0.7705, 0.5053], ["Hf", 0.083, 0.2706, 0.6071], ["Be", 0.1277, 0.9268, 0.7505], ["Be", 0.172, 0.1549, 0.9238], ["O", 0.231, 0.7107, 0.499], ["O", 0.149, 0.6462, 0.7557], ["Hf", 0.8686, 0.1214, 0.9021], ["Be", 0.7964, 0.3294, 0.6411], ["Be", 0.6423, 0.0531, 0.9045], ["O", 0.1231, 0.8852, 0.7988], ["N", 0.0681, 0.4992, 0.5037], ["Be", 0.2675, 0.8331, 0.6755], ["N", 0.9408, 0.9572, 0.8734], ["O", 0.5038, 0.7535, 0.8678], ["Be", 0.5174, 0.3034, 0.6187], ["Be", 0.9146, 0.4044, 0.9331], ["O", 0.9701, 0.4317, 0.7149], ["O", 0.8847, 0.3751, 0.4601], ["N", 0.1305, 0.1227, 0.9744], ["N", 0.2266, 0.2711, 0.8927], ["O", 0.5353, 0.8241, 0.5606], ["Hf", 0.9725, 0.8729, 0.5489], ["Hf", 0.4798, 0.8424, 0.7566], ["N", 0.0325, 0.7211, 0.8648], ["Hf", 0.9304, 0.5721, 0.5557], ["O", 0.9262, 0.0132, 0.6895], ["N", 0.872, 0.4962, 0.6283], ["N", 0.2587, 0.953, 0.6376], ["Be", 0.2798, 0.0487, 0.5961], ["O", 0.5028, 0.0306, 0.8925], ["O", 0.6357, 0.6285, 0.987], ["O", 0.7838, 0.4691, 0.9469], ["Be", 0.3563, 0.3577, 0.5782], ["O", 0.1593, 0.3097, 0.7928], ["Be", 0.8197, 0.4402, 0.7212], ["Be", 0.8615, 0.1586, 0.5397], ["Be", 0.6954, 0.4458, 0.9046], ["Hf", 0.3898, 0.3747, 0.9117], ["Hf", 0.8676, 0.7846, 0.8474], ["Hf", 0.189, 0.723, 0.8188], ["Hf", 0.6022, 0.252, 0.7119], ["Be", 0.8385, 0.8677, 0.9339], ["O", 0.8746, 0.8945, 0.4711], ["O", 0.756, 0.5919, 0.7111], ["O", 0.7334, 0.4213, 0.8541], ["N", 0.3307, 0.3934, 0.4786], ["O", 0.6191, 0.2119, 0.7787], ["O", 0.9859, 0.716, 0.5131], ["Be", 0.4536, 0.1256, 0.5405], ["O", 0.9956, 0.9122, 0.6211], ["Hf", 0.2516, 0.0595, 0.6966]]}, "structure_after_r2scan": {"lattice_angstrom": [[10.88, 0.0, 0.0], [0.0, 10.88, 0.0], [0.0, 0.0, 29.973]], "sites_fractional": [["Si", 0.9913, 0.9906, 0.4511], ["Si", 0.2579, 0.2745, 0.4516], ["Si", 0.9971, 0.4706, 0.4525], ["Si", 0.28, 0.7726, 0.4526], ["Si", 0.4739, 0.9896, 0.4587], ["Si", 0.7793, 0.2679, 0.4554], ["Si", 0.4575, 0.4789, 0.4617], ["Si", 0.7742, 0.7905, 0.4521], ["Si", 0.129, 0.376, 0.4022], ["Si", 0.3704, 0.125, 0.4111], ["Si", 0.1291, 0.8734, 0.4089], ["Si", 0.3828, 0.627, 0.4098], ["Si", 0.6166, 0.3738, 0.4162], ["Si", 0.8779, 0.1292, 0.4074], ["Si", 0.6221, 0.8878, 0.4096], ["Si", 0.8782, 0.6263, 0.414], ["Si", 0.001, 0.2503, 0.3607], ["Si", 0.2498, 0.0019, 0.3632], ["Si", 0.9993, 0.7482, 0.3643], ["Si", 0.2556, 0.5067, 0.362], ["Si", 0.5003, 0.2493, 0.3656], ["Si", 0.7507, 0.0035, 0.3627], ["Si", 0.5053, 0.7528, 0.3636], ["Si", 0.7461, 0.5012, 0.3673], ["Si", 0.125, 0.125, 0.3176], ["Si", 0.375, 0.375, 0.3176], ["Si", 0.125, 0.625, 0.3176], ["Si", 0.375, 0.875, 0.3176], ["Si", 0.625, 0.125, 0.3176], ["Si", 0.875, 0.375, 0.3176], ["Si", 0.625, 0.625, 0.3176], ["Si", 0.875, 0.875, 0.3176], ["Si", 0.0, 0.0, 0.2722], ["Si", 0.25, 0.25, 0.2722], ["Si", 0.0, 0.5, 0.2722], ["Si", 0.25, 0.75, 0.2722], ["Si", 0.5, 0.0, 0.2722], ["Si", 0.75, 0.25, 0.2722], ["Si", 0.5, 0.5, 0.2722], ["Si", 0.75, 0.75, 0.2722], ["Si", 0.125, 0.375, 0.2269], ["Si", 0.375, 0.125, 0.2269], ["Si", 0.125, 0.875, 0.2269], ["Si", 0.375, 0.625, 0.2269], ["Si", 0.625, 0.375, 0.2269], ["Si", 0.875, 0.125, 0.2269], ["Si", 0.625, 0.875, 0.2269], ["Si", 0.875, 0.625, 0.2269], ["Si", 0.0, 0.25, 0.1815], ["Si", 0.25, 0.0, 0.1815], ["Si", 0.0, 0.75, 0.1815], ["Si", 0.25, 0.5, 0.1815], ["Si", 0.5, 0.25, 0.1815], ["Si", 0.75, 0.0, 0.1815], ["Si", 0.5, 0.75, 0.1815], ["Si", 0.75, 0.5, 0.1815], ["Si", 0.125, 0.125, 0.1361], ["Si", 0.375, 0.375, 0.1361], ["Si", 0.125, 0.625, 0.1361], ["Si", 0.375, 0.875, 0.1361], ["Si", 0.625, 0.125, 0.1361], ["Si", 0.875, 0.375, 0.1361], ["Si", 0.625, 0.625, 0.1361], ["Si", 0.875, 0.875, 0.1361], ["Si", 0.9952, 0.0005, 0.0917], ["Si", 0.2482, 0.2505, 0.0878], ["Si", 0.0031, 0.4935, 0.0883], ["Si", 0.2532, 0.7496, 0.0917], ["Si", 0.4996, 0.9975, 0.0909], ["Si", 0.7541, 0.2491, 0.089], ["Si", 0.4986, 0.4993, 0.0903], ["Si", 0.7549, 0.7475, 0.0902], ["Si", 0.124, 0.3715, 0.0374], ["Si", 0.3662, 0.1104, 0.0443], ["Si", 0.1184, 0.8699, 0.0501], ["Si", 0.3723, 0.6233, 0.0444], ["Si", 0.6222, 0.3726, 0.0443], ["Si", 0.8786, 0.1216, 0.042], ["Si", 0.6325, 0.8776, 0.0462], ["Si", 0.8781, 0.6203, 0.0431], ["Si", 0.0203, 0.2159, 0.9918], ["Si", 0.2166, 0.999, 0.9999], ["Si", 0.019, 0.7372, 0.0005], ["Si", 0.228, 0.5299, 0.9949], ["Si", 0.5109, 0.2227, 0.0045], ["Si", 0.7255, 0.0235, 0.997], ["Si", 0.5219, 0.7347, 0.0054], ["Si", 0.7318, 0.5138, 0.9991], ["N", 0.5533, 0.4984, 0.9037], ["N", 0.7504, 0.4949, 0.5423], ["N", 0.9388, 0.2574, 0.9446], ["N", 0.7121, 0.1439, 0.8681], ["O", 0.3335, 0.1402, 0.8189], ["N", 0.5079, 0.3843, 0.7236], ["N", 0.482, 0.2022, 0.6595], ["O", 0.9386, 0.415, 0.8085], ["O", 0.7671, 0.7579, 0.9034], ["O", 0.0931, 0.4242, 0.6388], ["Be", 0.0505, 0.5702, 0.8742], ["Be", 0.2648, 0.2088, 0.7811], ["O", 0.7242, 0.8523, 0.6484], ["Hf", 0.0958, 0.8663, 0.9078], ["Hf", 0.5874, 0.5297, 0.7491], ["Hf", 0.3892, 0.8842, 0.9083], ["N", 0.376, 0.8752, 0.4786], ["O", 0.0666, 0.637, 0.5904], ["Be", 0.5611, 0.0846, 0.6452], ["Be", 0.2214, 0.5998, 0.7148], ["Be", 0.4664, 0.6669, 0.8291], ["N", 0.9593, 0.1924, 0.8471], ["O", 0.6528, 0.053, 0.6852], ["O", 0.3689, 0.0156, 0.5629], ["O", 0.622, 0.0416, 0.6013], ["O", 0.1239, 0.6357, 0.9827], ["O", 0.2319, 0.4565, 0.7185], ["N", 0.0897, 0.0591, 0.7489], ["Be", 0.1258, 0.9026, 0.6101], ["N", 0.6243, 0.6014, 0.6146], ["O", 0.915, 0.7415, 0.6898], ["Be", 0.9715, 0.4617, 0.6619], ["Be", 0.1962, 0.3976, 0.5127], ["Hf", 0.3378, 0.8332, 0.5467], ["Hf", 0.6364, 0.6484, 0.5453], ["Be", 0.5663, 0.441, 0.8504], ["N", 0.4863, 0.7864, 0.9536], ["O", 0.2908, 0.4891, 0.9479], ["Hf", 0.7904, 0.2609, 0.8169], ["Hf", 0.9573, 0.1527, 0.7067], ["O", 0.5035, 0.9706, 0.7944], ["O", 0.0413, 0.0247, 0.5023], ["O", 0.9739, 0.2188, 0.5504], ["O", 0.5301, 0.547, 0.8131], ["O", 0.1506, 0.8729, 0.5604], ["O", 0.1703, 0.2449, 0.496], ["Be", 0.1056, 0.6426, 0.504], ["Hf", 0.5987, 0.6794, 0.9153], ["N", 0.1147, 0.183, 0.6692], ["O", 0.2277, 0.0301, 0.8917], ["Be", 0.8118, 0.4976, 0.8102], ["O", 0.3706, 0.7219, 0.7961], ["O", 0.2556, 0.6699, 0.6712], ["Hf", 0.3592, 0.3347, 0.69], ["Hf", 0.8095, 0.0112, 0.6248], ["Hf", 0.5217, 0.1271, 0.8316], ["N", 0.5337, 0.067, 0.5039], ["N", 0.3852, 0.4431, 0.6304], ["O", 0.2316, 0.4073, 0.5648], ["O", 0.2581, 0.7867, 0.8772], ["Hf", 0.208, 0.5515, 0.6105], ["Be", 0.2669, 0.1414, 0.8628], ["O", 0.8676, 0.8881, 0.7883], ["N", 0.6674, 0.3282, 0.6037], ["O", 0.8252, 0.7169, 0.5769], ["Hf", 0.0866, 0.4572, 0.7662], ["O", 0.5245, 0.5268, 0.51], ["N", 0.7561, 0.9873, 0.9418], ["Hf", 0.637, 0.3437, 0.5365], ["O", 0.6512, 0.8355, 0.7332], ["O", 0.3169, 0.1907, 0.7329], ["N", 0.8265, 0.0024, 0.5563], ["O", 0.173, 0.1381, 0.5775], ["O", 0.8836, 0.1939, 0.6358], ["Hf", 0.4568, 0.6131, 0.6439], ["O", 0.4911, 0.6552, 0.7115], ["Hf", 0.9803, 0.0333, 0.8059], ["Be", 0.7204, 0.4722, 0.601], ["Be", 0.0957, 0.1531, 0.5273], ["O", 0.1157, 0.8649, 0.7012], ["O", 0.9972, 0.4633, 0.9003], ["Be", 0.9843, 0.8668, 0.6758], ["O", 0.2568, 0.9016, 0.9593], ["O", 0.1451, 0.5219, 0.836], ["O", 0.6181, 0.1278, 0.988], ["Be", 0.6761, 0.9139, 0.6911], ["Hf", 0.7898, 0.6682, 0.6431], ["N", 0.8079, 0.6477, 0.8022], ["N", 0.7491, 0.2219, 0.5087], ["Hf", 0.8124, 0.7496, 0.7468], ["O", 0.8679, 0.1532, 0.7669], ["Hf", 0.6392, 0.9568, 0.5412], ["N", 0.9713, 0.8238, 0.957], ["O", 0.4886, 0.3136, 0.8531], ["O", 0.4521, 0.2704, 0.9576], ["O", 0.7409, 0.4184, 0.7689], ["Hf", 0.0802, 0.3332, 0.8591], ["O", 0.4548, 0.2634, 0.5659], ["O", 0.3495, 0.6771, 0.5913], ["O", 0.3448, 0.8949, 0.7141], ["O", 0.7648, 0.3139, 0.6922], ["O", 0.704, 0.7802, 0.5016], ["Hf", 0.0621, 0.2537, 0.6091], ["Be", 0.1094, 0.9094, 0.7494], ["Be", 0.1918, 0.1429, 0.925], ["O", 0.2317, 0.7065, 0.5003], ["O", 0.1415, 0.636, 0.7567], ["Hf", 0.8749, 0.114, 0.9037], ["Be", 0.786, 0.3145, 0.6382], ["Be", 0.6472, 0.0484, 0.9062], ["O", 0.1153, 0.8698, 0.7979], ["N", 0.0692, 0.4965, 0.5035], ["Be", 0.2453, 0.827, 0.676], ["N", 0.9545, 0.9519, 0.8738], ["O", 0.5026, 0.7554, 0.8666], ["Be", 0.5298, 0.2788, 0.6152], ["Be", 0.912, 0.4001, 0.9342], ["O", 0.9585, 0.439, 0.7142], ["O", 0.8871, 0.3717, 0.4596], ["N", 0.1299, 0.1104, 0.9727], ["N", 0.2297, 0.2622, 0.8926], ["O", 0.5295, 0.8116, 0.5576], ["Hf", 0.9677, 0.8705, 0.5447], ["Hf", 0.4666, 0.836, 0.755], ["N", 0.0339, 0.7133, 0.867], ["Hf", 0.9264, 0.5603, 0.5542], ["O", 0.9009, 0.989, 0.6882], ["N", 0.8616, 0.4871, 0.6255], ["N", 0.2433, 0.9462, 0.6374], ["Be", 0.2654, 0.0417, 0.5962], ["O", 0.5095, 0.024, 0.8919], ["O", 0.6336, 0.6289, 0.9857], ["O", 0.7803, 0.4647, 0.9473], ["Be", 0.3587, 0.3654, 0.5819], ["O", 0.1626, 0.3055, 0.7938], ["Be", 0.8102, 0.439, 0.7212], ["Be", 0.8544, 0.1502, 0.5371], ["Be", 0.6929, 0.4452, 0.9045], ["Hf", 0.3934, 0.3739, 0.9113], ["Hf", 0.8713, 0.7794, 0.848], ["Hf", 0.1851, 0.7125, 0.8195], ["Hf", 0.6154, 0.2298, 0.7156], ["Be", 0.8379, 0.859, 0.9356], ["O", 0.8812, 0.8928, 0.4684], ["O", 0.7423, 0.5824, 0.7092], ["O", 0.7298, 0.4202, 0.8541], ["N", 0.3354, 0.3924, 0.4771], ["O", 0.6281, 0.196, 0.7817], ["O", 0.9819, 0.7106, 0.5124], ["Be", 0.4415, 0.1236, 0.5425], ["O", 0.9819, 0.8971, 0.6183], ["Hf", 0.2245, 0.0558, 0.6974]]}, "definitions": "The barrier for holes is the channel's valence edge less the insulator's, and that for electrons is the insulator's conduction edge less the channel's. By our own rule, the glass's valence edge passes over one filled level for every 20 anions, which in oxides usually puts it 0.2 to 0.7 eV under the highest, and with nitrogen can put it further. Its conduction edge passes over up to as many empty levels that are spread over fewer than ten atoms.", "run_times": ["r²SCAN and HSE06 on the channel's crystal in our DFT code (8 atoms): 26 s on 16 vCPUs (Intel Xeon).", "melt, quench and vibrations of the glass with PET-MAD, 6 runs (120 atoms): 2,384 to 2,789 s each on 4 vCPUs (AMD EPYC).", "r²SCAN relaxation of the glass in our DFT code, 6 runs (120 atoms): 161 to 2,088 s each on 16 vCPUs (AMD EPYC, Intel Xeon).", "levels of the glass in our DFT code, once with HSE06 and twice with dielectric-dependent PBE0, 6 runs (120 atoms): 482 to 999 s each on 16 vCPUs (AMD EPYC, Intel Xeon).", "melt and quench of the insulator on the channel with PET-MAD, 10 runs (240 atoms): 552 to 3,649 s each on 16 vCPUs (AMD EPYC, Intel Xeon).", "r²SCAN relaxation of the stack in our DFT code, 10 runs (240 atoms): 148 to 358 s each on 16 vCPUs (AMD EPYC, Intel Xeon)."]}